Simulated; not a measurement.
{"formula": "TiMn2Pt", "space_group": "P4/mmm", "property": "relaxed structure and formation energy", "method": {"name": "r²SCAN", "program": "dft", "known_error": "On magnetic metals in our tests, it missed measured formation enthalpies by 0.08 eV per atom and volumes by 2% on average. Its competing phases and elements may have used any of our builds. Put on one zero, their energies agreed within 0.13 meV per atom in nine of ten, but about one magnetic run in fifty ended in another state."}, "notes": ["A learned potential took the relaxation's first steps, and DFT finished it. No distortion of lower symmetry was looked for, except any that an order of spins or orbitals brings, so the crystal may be unstable against one.", "The values with spin–orbit coupling rest on a further run, with no atom moved and the spins started along c. All the others leave it out.", "The hull is built from a list of measured and predicted phases of these elements, in the same method. Most of those were relaxed by a learned potential and then loosely by DFT, which in a few left the potential's cell as it was.", "In our tests the cohesive energies of 22 transition metals missed by 0.4 eV per atom on average, and a compound carries its elements' errors in proportion.", "The states at the Fermi level are averaged over about 0.1 eV.", "The formation energy is relative to ω-Ti (lower in r²SCAN than its usual form), antiferromagnetic δ-Mn (lower in r²SCAN than its usual form) and fcc Pt.", "Our list of phases has no other structure of this formula, so none was compared.", "r²SCAN can give a metal moments that are too large, or that the real one lacks, and can choose the wrong order.", "r²SCAN's large moments on Mn made several metals' volumes over 5% too large in our tests."], "values": {"formation_energy_eV_per_atom": -0.561, "energy_above_hull_meV_per_atom": 0, "cohesive_energy_eV_per_atom": 4.77, "band_gap_eV": 0.0, "states_at_fermi_level_per_eV_per_atom": 0.48, "unenhanced_sommerfeld_coefficient_mJ_per_K2_per_mol_of_atoms": 1.14, "density_g_per_cm3": 9.91, "volume_Å3_per_atom": 14.78, "magnetic_order": "ferrimagnetic", "kind_of_order_is_decided_in_this_method": true, "net_moment_μB_per_formula_unit": 5.82, "formation_energy_with_spin_orbit_eV_per_atom": -0.557, "band_gap_with_spin_orbit_eV": 0.0, "states_at_fermi_level_with_spin_orbit_per_eV_per_atom": 0.51, "dimensions_of_bonding": 3, "is_polar": false, "nearest_neighbours_Å": {"Mn–Pt": 2.73, "Ti–Mn": 2.73}, "neighbours": {"Ti": "8 Mn at 2.73 Å and 4 Pt at 2.81 Å [cuboctahedron]", "Mn": "4 Ti at 2.73 Å, 4 Pt at 2.73 Å and 4 Mn at 2.81 Å [cuboctahedron]", "Pt": "8 Mn at 2.73 Å and 4 Ti at 2.81 Å [cuboctahedron]"}, "shortest_distances_of_other_pairs_Å": {"Ti–Ti": 3.74, "Pt–Pt": 3.74}, "lowest_mixture_of_other_formulas": [{"formula": "Ti3Mn9Pt4", "space_group": "Cmmm", "share_of_atoms": 0.889, "formation_energy_eV_per_atom": -0.539, "structure_is_from": "our own calculations"}, {"formula": "Ti3Pt", "space_group": "Pm-3n", "share_of_atoms": 0.111, "formation_energy_eV_per_atom": -0.694, "structure_is_from": "the Materials Project"}], "energy_above_that_mixture_meV_per_atom": -4}, "structure": {"cell": {"a": 3.974, "c": 3.742}, "sites": [["Ti", "1a", 0, 0, 0], ["Mn", "2e", 0, 0.5, 0.5], ["Pt", "1c", 0.5, 0.5, 0]], "relaxed_in": "r²SCAN", "before_relaxation": {"source": "a calculated one from the Alexandria database", "space_group": "P4/mmm", "cell": {"a": 3.91, "c": 3.787}, "sites": [["Ti", "1a", 0, 0, 0], ["Mn", "2e", 0, 0.5, 0.5], ["Pt", "1c", 0.5, 0.5, 0]]}}, "notes_on_the_results": {"notes": ["The relaxed crystal is itself among the listed phases, one from our own calculations."]}, "run_times": {"relaxation_and_ground_state": ["The learned potential PET-OMat, first guess at the structure, which DFT may not use (4 atoms): 6 s on 4 vCPUs (AMD EPYC).", "r²SCAN single point, 2 runs (4 atoms, spin-polarised): 11 s (150 k-points) and 27 s (588 k-points, light settings) on 4 vCPUs (Intel Xeon).", "r²SCAN relaxation (4 atoms, 640 k-points, spin-polarised, 5 steps): 19 s on 4 vCPUs (Intel Xeon).", "r²SCAN relaxation, 5 runs (spin-polarised): from 17 s (16 atoms, 192 k-points, 2 steps) to 41 s (16 atoms, 192 k-points, 6 steps) on 16 vCPUs (Intel Xeon), summing to 2.1 min.", "r²SCAN single point, 14 runs (spin-polarised): from 9 s (8 atoms, 72 k-points) to 42 s (16 atoms, 192 k-points, light settings) on 4 vCPUs (Intel Xeon), summing to 5.1 min.", "r²SCAN single point (16 atoms, 160 k-points, spin-polarised, light settings): 26 s on 16 vCPUs (Intel Xeon).", "r²SCAN single point with band energies (4 atoms, 3,528 k-points, bands at 333 k-points, spin-polarised): 17 s on 16 vCPUs (Intel Xeon).", "r²SCAN single point with density of states (4 atoms, 2,304 k-points, spin-polarised): 38 s on 4 vCPUs (Intel Xeon).", "r²SCAN+SOC single point with density of states (4 atoms, 2,304 k-points): 22 s on 16 vCPUs (Intel Xeon).", "Together these used 78 vCPU-minutes."]}}